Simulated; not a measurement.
{"material": "amorphous BeGeO₃ on GaN", "family": "amorphous insulators on GaN and silicon carbide", "design": {"channel": "GaN", "host": "Be", "guest": "Ge", "share": 0.5, "nitrogen": 0}, "what": "one cell of amorphous BeGeO₃", "formula": "Be25Ge25O75", "method": "Quenched from the melt with the learned potential PET-MAD, which also gave the vibrations, and relaxed with its cell in r²SCAN (our DFT code). The gap with vibrations is from one snapshot, so its difference from the gap at rest is noisy. A gap is at Γ. It passes over one filled level for every 20 anions, and up to as many empty ones that are spread over fewer than ten atoms. The optical permittivity is from r²SCAN in VASP.", "check_against_measurements": {"summary": "Barriers for holes were compared with 18 photoemission values from three groups, mostly of simple oxides on GaN. A change of insulator within one group's values was 0.63 eV off, against 1.03 eV for predicting no change, but among the metal oxides alone it was hardly better than predicting no change. Barriers for electrons failed the same check (1.6 eV off, no better than no change), and oxynitrides, the interface's own dipole and the other properties are unchecked.", "properties": {"barrier for holes": {"bar": "missed, with an error in a change of 0.63 eV, where 0.5 was allowed and predicting no change gives 1.03", "least_change_taken_as_resolved": "0.65 eV"}}, "failed": {"barrier for electrons": "an error in a change of 1.63 eV, against a bar of 0.50 and 1.60 for predicting no change"}}, "known_limit": "Against 12 measured cases on GaN and SiC, ten of this method's conduction edges were within about 0.8 eV, as often high as low. MgO's was about 3 eV too low, and that of an oxide of Al and Ti 1.5 eV too high. So a change in the barrier for electrons between insulators was no better than predicting none.", "caveats": ["By our own rule, a cell is partly crystallised if its cations' strongest Bragg peak is over half a perfect crystal's. Glassy ones have 0.15 to 0.4 of it, and some lie between.", "The hybrid's gaps of these glasses can miss those of real films by about 2 eV either way. Silica's is 9.9 eV against a measured 8.9 (Afanas'ev and Stesmans, 2000), and MgO's barriers on GaN are 2.3 eV for holes and 0.1 for electrons, against a measured 1.2 and 2.8 (Supardan and colleagues, 2019)."], "quench_ps": 14.7, "partly_crystallised": false, "density_g_cm3": 3.161, "optical_permittivity_zz": 2.517, "gap_ev": {"r2scan": 3.639, "hse06": 4.839, "dielectric_dependent_pbe0": 7.152, "dielectric_dependent_pbe0_with_vibrations": 6.847}, "cations": {"Be": {"anions_around": 3.32, "median_bond_angstrom": 1.569}, "Ge": {"anions_around": 4.12, "median_bond_angstrom": 1.754}}, "largest_force_left_ev_angstrom": 0.047, "structure_from_learned_potential": {"lattice_angstrom": [[11.965, 0.0, 0.0], [0.0, 11.965, 0.0], [0.0, 0.0, 11.965]], "sites_fractional": [["Be", 0.8441, 0.6507, 0.1918], ["O", 0.4277, 0.1733, 0.6539], ["O", 0.7005, 0.8469, 0.4708], ["O", 0.1867, 0.1163, 0.1178], ["Ge", 0.3507, 0.6783, 0.5335], ["Be", 0.9233, 0.4635, 0.0666], ["O", 0.0325, 0.2578, 0.8217], ["Ge", 0.6903, 0.1689, 0.5549], ["Ge", 0.6308, 0.8172, 0.1889], ["Ge", 0.3569, 0.9459, 0.5613], ["Ge", 0.3276, 0.0718, 0.1122], ["O", 0.014, 0.5627, 0.4367], ["O", 0.3404, 0.2383, 0.8371], ["O", 0.1847, 0.0985, 0.3588], ["O", 0.054, 0.7921, 0.375], ["Be", 0.0455, 0.1242, 0.7988], ["Ge", 0.659, 0.8219, 0.9145], ["O", 0.1744, 0.878, 0.9317], ["Be", 0.7552, 0.7359, 0.4879], ["Ge", 0.9443, 0.839, 0.6182], ["O", 0.6435, 0.1284, 0.6822], ["Ge", 0.9766, 0.8618, 0.2681], ["O", 0.9957, 0.3499, 0.6098], ["O", 0.8814, 0.7304, 0.5364], ["O", 0.2322, 0.5285, 0.0385], ["O", 0.5455, 0.1596, 0.8637], ["O", 0.2487, 0.0196, 0.634], ["Ge", 0.888, 0.4852, 0.3991], ["O", 0.4747, 0.5437, 0.792], ["O", 0.2385, 0.6263, 0.4276], ["Ge", 0.1563, 0.5914, 0.7189], ["O", 0.598, 0.5511, 0.2648], ["O", 0.8052, 0.8538, 0.9373], ["Ge", 0.1021, 0.6572, 0.3674], ["O", 0.3593, 0.592, 0.2267], ["O", 0.0349, 0.6322, 0.6536], ["O", 0.8868, 0.3438, 0.374], ["O", 0.0673, 0.9549, 0.206], ["O", 0.7753, 0.1758, 0.2525], ["Be", 0.7449, 0.473, 0.6082], ["Ge", 0.2847, 0.1422, 0.7363], ["O", 0.6786, 0.6434, 0.4473], ["O", 0.3938, 0.1097, 0.2371], ["Ge", 0.4464, 0.268, 0.5407], ["Be", 0.0625, 0.3202, 0.9336], ["Be", 0.1283, 0.9902, 0.9004], ["Ge", 0.1004, 0.3261, 0.7036], ["Be", 0.6993, 0.6152, 0.3186], ["Be", 0.1528, 0.4337, 0.0184], ["Ge", 0.4633, 0.9262, 0.7915], ["O", 0.2848, 0.6195, 0.6499], ["O", 0.8388, 0.1923, 0.5836], ["O", 0.1709, 0.0873, 0.8275], ["O", 0.7335, 0.7233, 0.2301], ["O", 0.206, 0.2393, 0.6527], ["O", 0.8276, 0.5681, 0.2991], ["Be", 0.7043, 0.338, 0.7804], ["O", 0.3993, 0.0237, 0.4479], ["O", 0.6624, 0.9571, 0.2237], ["Be", 0.9463, 0.6101, 0.5617], ["Be", 0.2571, 0.6195, 0.1309], ["O", 0.9436, 0.7546, 0.1758], ["O", 0.6453, 0.1288, 0.0632], ["O", 0.7778, 0.0795, 0.8718], ["O", 0.4947, 0.6913, 0.6137], ["Be", 0.2857, 0.251, 0.9532], ["Be", 0.9557, 0.6953, 0.0554], ["O", 0.8893, 0.59, 0.0817], ["Be", 0.8776, 0.3106, 0.631], ["Be", 0.4227, 0.147, 0.8989], ["O", 0.6041, 0.7977, 0.0453], ["O", 0.3418, 0.9348, 0.0768], ["O", 0.4158, 0.4042, 0.5904], ["O", 0.3588, 0.252, 0.4257], ["Ge", 0.5157, 0.4487, 0.687], ["O", 0.8751, 0.9463, 0.33], ["Ge", 0.6759, 0.1729, 0.9269], ["O", 0.5758, 0.3316, 0.7455], ["Be", 0.9143, 0.0879, 0.6095], ["Be", 0.5754, 0.6165, 0.5204], ["O", 0.4736, 0.9281, 0.646], ["Ge", 0.7818, 0.958, 0.4437], ["Ge", 0.8829, 0.2752, 0.24], ["O", 0.4195, 0.7862, 0.8222], ["O", 0.7024, 0.078, 0.4412], ["Be", 0.9023, 0.7891, 0.8659], ["O", 0.1552, 0.5998, 0.2422], ["Be", 0.2356, 0.6292, 0.9609], ["Be", 0.1146, 0.995, 0.6392], ["O", 0.0825, 0.8754, 0.6116], ["Be", 0.5444, 0.1939, 0.735], ["O", 0.1828, 0.3137, 0.9822], ["Be", 0.2644, 0.8491, 0.0237], ["O", 0.5944, 0.9374, 0.855], ["O", 0.7335, 0.3, 0.8963], ["O", 0.591, 0.2677, 0.5034], ["O", 0.0223, 0.0823, 0.6744], ["Ge", 0.3297, 0.1213, 0.3659], ["O", 0.4543, 0.6171, 0.4377], ["O", 0.8772, 0.9691, 0.5614], ["Ge", 0.7338, 0.0702, 0.1625], ["O", 0.8453, 0.5158, 0.5368], ["O", 0.8691, 0.3716, 0.1386], ["O", 0.6217, 0.5173, 0.6067], ["O", 0.2587, 0.7227, 0.0485], ["Ge", 0.4866, 0.634, 0.2881], ["O", 0.0239, 0.4292, 0.9927], ["O", 0.8908, 0.8225, 0.7487], ["O", 0.3134, 0.8171, 0.5095], ["Be", 0.2669, 0.5804, 0.3096], ["O", 0.641, 0.7095, 0.8208], ["O", 0.3737, 0.1726, 0.0183], ["Be", 0.1143, 0.7679, 0.9046], ["O", 0.993, 0.7456, 0.943], ["O", 0.8558, 0.0184, 0.0944], ["O", 0.9983, 0.0225, 0.8994], ["O", 0.1771, 0.6634, 0.8488], ["Ge", 0.8649, 0.9983, 0.9505], ["O", 0.0074, 0.1988, 0.2398], ["Ge", 0.5057, 0.6836, 0.7616], ["Ge", 0.1042, 0.0939, 0.2345], ["O", 0.1603, 0.4503, 0.757], ["O", 0.3762, 0.0344, 0.8307], ["O", 0.7799, 0.3781, 0.6848], ["O", 0.5071, 0.7768, 0.257]]}, "structure_after_r2scan": {"lattice_angstrom": [[11.852, -0.07, -0.039], [-0.07, 11.952, -0.19], [-0.039, -0.19, 12.023]], "sites_fractional": [["Be", 0.841, 0.6459, 0.1914], ["O", 0.4296, 0.1764, 0.6588], ["O", 0.6987, 0.8416, 0.4618], ["O", 0.1911, 0.1075, 0.1175], ["Ge", 0.3483, 0.6785, 0.5306], ["Be", 0.9193, 0.4574, 0.0652], ["O", 0.0332, 0.2577, 0.8196], ["Ge", 0.6905, 0.1687, 0.5573], ["Ge", 0.6304, 0.8122, 0.1876], ["Ge", 0.3636, 0.9468, 0.5637], ["Ge", 0.3351, 0.0708, 0.1106], ["O", 0.0118, 0.5662, 0.4373], ["O", 0.3397, 0.2422, 0.8443], ["O", 0.1909, 0.0859, 0.3565], ["O", 0.0479, 0.795, 0.3753], ["Be", 0.0462, 0.1237, 0.7975], ["Ge", 0.6563, 0.8231, 0.917], ["O", 0.1718, 0.8795, 0.9315], ["Be", 0.7534, 0.733, 0.4866], ["Ge", 0.9434, 0.8415, 0.6195], ["O", 0.6482, 0.1375, 0.6871], ["Ge", 0.9727, 0.8608, 0.2668], ["O", 0.9988, 0.3508, 0.6103], ["O", 0.8781, 0.7293, 0.54], ["O", 0.2307, 0.5306, 0.0339], ["O", 0.548, 0.1677, 0.8672], ["O", 0.2528, 0.0208, 0.6335], ["Ge", 0.886, 0.4858, 0.3985], ["O", 0.4692, 0.5505, 0.7909], ["O", 0.2354, 0.6297, 0.4235], ["Ge", 0.1554, 0.5907, 0.7178], ["O", 0.5936, 0.5472, 0.2606], ["O", 0.8043, 0.8563, 0.9365], ["Ge", 0.0974, 0.6606, 0.3662], ["O", 0.354, 0.593, 0.223], ["O", 0.0315, 0.631, 0.6575], ["O", 0.8923, 0.344, 0.3735], ["O", 0.0652, 0.9499, 0.2029], ["O", 0.7804, 0.1712, 0.2587], ["Be", 0.7437, 0.4726, 0.6082], ["Ge", 0.2869, 0.1443, 0.7394], ["O", 0.6764, 0.6375, 0.4463], ["O", 0.402, 0.1017, 0.2384], ["Ge", 0.4461, 0.2663, 0.5442], ["Be", 0.0605, 0.3185, 0.9332], ["Be", 0.1287, 0.9919, 0.8996], ["Ge", 0.1026, 0.3258, 0.7041], ["Be", 0.6965, 0.6108, 0.317], ["Be", 0.1496, 0.4344, 0.0178], ["Ge", 0.463, 0.9309, 0.7967], ["O", 0.2815, 0.6219, 0.646], ["O", 0.8413, 0.1922, 0.5806], ["O", 0.1715, 0.0864, 0.8257], ["O", 0.732, 0.72, 0.2329], ["O", 0.2091, 0.2386, 0.6553], ["O", 0.8252, 0.5636, 0.2973], ["Be", 0.7076, 0.3413, 0.7809], ["O", 0.4085, 0.0213, 0.451], ["O", 0.6592, 0.9559, 0.2131], ["Be", 0.9442, 0.6111, 0.5637], ["Be", 0.2579, 0.623, 0.1265], ["O", 0.9399, 0.7501, 0.1748], ["O", 0.6514, 0.1387, 0.0651], ["O", 0.7785, 0.0822, 0.8728], ["O", 0.4926, 0.6919, 0.6109], ["Be", 0.285, 0.2524, 0.9604], ["Be", 0.9491, 0.689, 0.0533], ["O", 0.8827, 0.583, 0.0805], ["Be", 0.8795, 0.3122, 0.6289], ["Be", 0.4247, 0.1543, 0.9033], ["O", 0.6081, 0.7815, 0.0443], ["O", 0.3532, 0.9359, 0.0646], ["O", 0.4143, 0.4033, 0.5929], ["O", 0.3595, 0.2452, 0.4284], ["Ge", 0.515, 0.4518, 0.6899], ["O", 0.8715, 0.9474, 0.3277], ["Ge", 0.6809, 0.1798, 0.9291], ["O", 0.5762, 0.3393, 0.7517], ["Be", 0.9149, 0.0881, 0.6075], ["Be", 0.5728, 0.6128, 0.5193], ["O", 0.4793, 0.9317, 0.6521], ["Ge", 0.7791, 0.9554, 0.4425], ["Ge", 0.8893, 0.2705, 0.2416], ["O", 0.4145, 0.7912, 0.8204], ["O", 0.696, 0.0728, 0.4448], ["Be", 0.9011, 0.7894, 0.8658], ["O", 0.1478, 0.6023, 0.2397], ["Be", 0.2343, 0.6302, 0.9584], ["Be", 0.1178, 0.995, 0.6378], ["O", 0.0836, 0.8749, 0.6088], ["Be", 0.5462, 0.2002, 0.7393], ["O", 0.1789, 0.3115, 0.9893], ["Be", 0.2671, 0.8509, 0.0183], ["O", 0.5897, 0.9422, 0.8722], ["O", 0.7413, 0.3052, 0.8955], ["O", 0.5917, 0.2672, 0.5071], ["O", 0.0235, 0.0816, 0.6725], ["Ge", 0.3366, 0.1123, 0.3662], ["O", 0.4516, 0.6143, 0.4346], ["O", 0.8742, 0.968, 0.5616], ["Ge", 0.7345, 0.0703, 0.1613], ["O", 0.8437, 0.5143, 0.5364], ["O", 0.8749, 0.3609, 0.1377], ["O", 0.6204, 0.5183, 0.6084], ["O", 0.2577, 0.7259, 0.0472], ["Ge", 0.4837, 0.6322, 0.2866], ["O", 0.0203, 0.429, 0.9892], ["O", 0.896, 0.8298, 0.7519], ["O", 0.3159, 0.8183, 0.5098], ["Be", 0.2603, 0.5825, 0.3043], ["O", 0.639, 0.7179, 0.8126], ["O", 0.3763, 0.1776, 0.0238], ["Be", 0.1111, 0.767, 0.906], ["O", 0.9885, 0.7405, 0.9434], ["O", 0.8584, 0.0215, 0.0933], ["O", 0.9987, 0.0257, 0.8989], ["O", 0.1767, 0.6649, 0.8482], ["Ge", 0.865, 0.0012, 0.9494], ["O", 0.0167, 0.1975, 0.245], ["Ge", 0.5008, 0.6887, 0.7578], ["Ge", 0.1084, 0.088, 0.2336], ["O", 0.1635, 0.4517, 0.7584], ["O", 0.377, 0.0402, 0.8334], ["O", 0.7803, 0.3787, 0.6828], ["O", 0.5056, 0.7746, 0.2558]]}, "run_times": ["r²SCAN and HSE06 on the channel's crystal in our DFT code (4 atoms): 11 s on 16 vCPUs (Intel Xeon).", "melt, quench and vibrations of the glass with PET-MAD, 6 runs (125 atoms): 2,132 to 2,856 s each on 4 vCPUs (AMD EPYC).", "r²SCAN relaxation of the glass in our DFT code, 6 runs (125 atoms): 240 to 621 s each on 16 vCPUs (Intel Xeon).", "levels of the glass in our DFT code, once with HSE06 and twice with dielectric-dependent PBE0, 6 runs (125 atoms): 459 to 2,367 s each on 16 vCPUs (Intel Xeon).", "melt and quench of the insulator on the channel with PET-MAD, 10 runs (312 atoms): 1,367 to 1,935 s each on 16 vCPUs (AMD EPYC).", "r²SCAN relaxation of the stack in our DFT code, 10 runs (402 atoms): 409 to 1,261 s each on 16 vCPUs (Intel Xeon)."]}